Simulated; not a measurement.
{"property": "core-level binding energies and their shifts (XPS)", "surface": "amorphous SiO₂ with 4.1 Si–CH₃ per nm²", "species": "F (fluorine atom), adsorbed whole. It is bonded to 1 Si of the surface.", "structure_from": "r²SCAN+rVV10 in our DFT code relaxed it, after a search with a learned potential. It's the lowest structure found in which the adsorbate stays whole, but the search also met a lower product of a reaction. In that functional it lies at -1.74 eV from the clean slab and the free adsorbate.", "series": ["Core levels after adsorption of single atoms on amorphous SiO₂ with 4.1 Si–CH₃ per nm², changing the element", "Core levels after adsorption of the radicals CH3, NH2, OH and F on amorphous SiO₂ with 4.1 Si–CH₃ per nm², changing the element", "Core levels after adsorption of F on the metals, nitrides and oxides that meet in selective deposition, changing the surface", "Core levels after adsorption of F on amorphous SiO₂, changing how the surface is ended"], "slab": "The slab was cut from a glass that the learned potential PET-MAD-S 1.6 quenched from the melt, and that r²SCAN+rVV10 relaxed to zero stress. Its lower part is held, and the cut bonds there are capped with H or OH. That potential chose which silanols to condense, and annealed the top, and r²SCAN+rVV10 then chose among several forms. CH₃ took the place of every silanol's OH, and one Si bears two. Here its cell has 54 O, 29 Si, 24 H, 6 C and F in all, on 1.45 nm², which makes 0.69 of the added species per nm². This is one patch of 1.5 nm² of one glass, whose sites differ from each other and from other patches'. It has strained small rings, and hollows about 5 Å deep. Its CH₃ are crowded, so taking one off can also release strain.", "definition": "A binding energy is the energy that takes one electron out of that atom's core shell, with the other electrons relaxed and the nuclei held, as in the main line of an X-ray photoelectron spectrum (XPS). It counts from the clean face's vacuum level, with the substrate's own lines held where they are on the clean face, as spectra are aligned in practice. A measured spectrum counts from the sample's Fermi level, and so lies several eV lower, so it's the distances between the lines here, the substrate's included, that compare with one. A shift is this line less the other, so that a positive one is a higher binding energy. Its initial-state part is the change in the depth of the shell's Kohn–Sham level without a hole, and its final-state part is the rest, which is negative where the hole is better screened. Satellites, multiplets and vibrations are left out.", "method": "Plane-wave PAW DFT in VASP 6.6.1, in r²SCAN, HSE06 and PBEsol, all on that one structure, with a cutoff of 450 eV, real-space projectors, Gaussian smearing of 0.05 eV, the Γ point, and the Coulomb kernel cut off across the vacuum. The PAW files are O, Si_GW, H, C and F. Each energy is the difference of two self-consistent total energies, with and without the hole (ΔSCF). The hole is spherical and has no spin, and the rest of the core is frozen. The runs are spin-polarised, with the total moment held at 1 μB. The electron leaves the slab. Our own classical correction turns the thin slab, with a hole in every cell, into a thick solid with one hole. It treats the hole as a charge in a layered dielectric (after Komsa and Pasquarello, Phys. Rev. Lett. 110, 095505, 2013), whose permittivity is the slab's own answer to a field in r²SCAN. With a hole the bands' fillings are held, with few or no empty bands, so VASP's warnings of too few bands and of their order are expected. The energy is minimised until a step gains under 3 meV, or for at most 21 steps (twice, if those still gain over 30), in PBEsol from the ground state's orbitals, and then in each other functional from the last one's. That aims at the state which grows out of the ground state, though where the hole pulls an empty level down, electrons can drift into it. Charges are Bader's, from critic2, and count the hole's own. They're only a rough guide to a shift, since a hole makes its atom's basin swell, and the border between two atoms of one element moves easily. So a species' gain of Bader electrons overstates what the hole draws from the slab, most of all where its atom is bonded to the surface. A bond here is a distance within about 0.4 Å of the sum of two covalent radii.", "scale": "The calculation gives only differences, so each functional is made to match one measured line of each element, which no shift depends on: F 1s at 694.31 eV in HF gas (as given by Beach, 1985); Si 2p3/2 at 107.1 eV in SiH4 gas (our estimate from the 107.3 eV that Ozaki et al., 2016 give for Si 2p, which we take for the doublet's centre); O 1s at 539.9 eV in H2O gas (as given by Ozaki et al., 2016).", "known_errors": "Our lab check was on OH, water and small molecules on oxides, half of them on TiO₂. r²SCAN missed 14 measured shifts between two lines of one element in one sample by 0.30 eV on average, or 11% of their mean size (HSE06 by 0.31 eV and PBEsol by 0.29 eV), and by 1.1 at most, and had the right sign in 14 of the 14 of 0.2 eV or more. It missed 4 distances between lines of unlike elements by 0.34 eV on average, or 0.16% (HSE06 by 0.26 eV and PBEsol by 0.53 eV), and by 0.5 at most. That met our own marks. It had no case like this one, with such a species on this sort of substrate, so these values' errors may be larger. On the molecules by which we chose the PAW files, r²SCAN's shifts differed on average from those of all-electron PySCF, whose whole core relaxes, by 0.03 eV for F (3%; 8 molecules; 0.01 eV in the final-state part alone), 0.18 eV for Si (7%; 6 molecules; 0.11 eV in the final-state part alone) and 0.03 eV for O (2%; 8 molecules; 0.05 eV in the final-state part alone). In tests on a few insulators and semiconductors, a line moved by 0.03 eV on average and 0.16 at most with the holes twice as far apart, at the same coverage (21 holes, in PBEsol); by 0.03 eV on average and 0.10 at most with a thicker slab (9 holes, in PBEsol); by 0.01 eV on average and 0.08 at most with a finer k-mesh (15 holes, in PBEsol); by 0.03 eV on average and 0.13 at most with a cutoff of 600 eV and exact projectors (9 holes, in r²SCAN). Between our thin slabs of one compound, the distance of the substrate's own lines from each other varies by up to about 0.4 eV (0.7 in SrTiO₃). No shift of a surface species from a free molecule was checked against measurements, and such a one also has the error of the face's vacuum level. The lines are for this coverage, and include the field of the species in the other cells. In three PBEsol tests outside metals, a quarter of the coverage moved a line by 0.14 to 0.37 eV, or 14 to 27% of the species' change to the vacuum level. A line also depends on its structure: bonds 0.02 Å shorter moved one molecule's Hf 4f by 0.22 eV.", "substrate": {"about": "Its own lines are of a hole on one atom near the clean slab's middle, which is only 5 Å under its outermost atoms, moved by their initial-state shifts to the mean of that element's atoms there.", "binding_energy_eV": {"Si 2p3/2": {"r²SCAN": 108.09, "HSE06": 108.1, "PBEsol": 107.83}, "O 1s": {"r²SCAN": 537.34, "HSE06": 537.28, "PBEsol": 537.31}}, "standard_deviation_of_those_atoms'_levels_in_r²SCAN_eV": {"Si": 0.22, "O": 0.18}, "electronic_permittivity_in_the_slab's_middle_in_r²SCAN": 2.5, "change_of_the_vacuum_level_from_the_clean_face's_in_r²SCAN_eV": 0.07}, "lines": [{"line": "F 1s", "atom": "F1", "which_is": "F, bonded to Si of the surface", "atoms_like_it_with_itself": 1, "bond_lengths_ang": {"surface Si": [1.6]}, "height_over_the_clean_face's_outermost_heavy_atom_ang": -2.3, "binding_energy_eV": {"r²SCAN": 690.73, "HSE06": 690.69, "PBEsol": 690.62}, "shifts": [{"from": "free HF's F bonded to H", "eV": {"r²SCAN": -3.58, "HSE06": -3.62, "PBEsol": -3.69}, "initial-state_part_in_r²SCAN_eV": -1.03, "final-state_part_in_r²SCAN_eV": -2.55}], "in_r²SCAN": {"bader_charge_without_and_with_the_hole_e": [-0.83, -0.01], "species'_gain_of_bader_electrons_with_the_hole": 0.18, "correction_for_the_hole's_images_already_included_eV": 2.09}}, {"line": "Si 2p3/2", "atom": "Si2", "which_is": "surface Si bonded to 4 O, and to F of the species", "atoms_like_it_with_itself": 1, "bond_lengths_ang": {"O": [1.64, 1.66, 1.76, 1.77], "species F": [1.6]}, "height_over_the_clean_face's_outermost_heavy_atom_ang": -3.3, "binding_energy_eV": {"r²SCAN": 108.26, "HSE06": 108.42, "PBEsol": 107.86}, "shifts": [{"from": "the substrate's own line", "eV": {"r²SCAN": 0.17, "HSE06": 0.32, "PBEsol": 0.03}, "initial-state_part_in_r²SCAN_eV": 0.25, "final-state_part_in_r²SCAN_eV": -0.08}], "in_r²SCAN": {"bader_charge_without_and_with_the_hole_e": [3.27, 3.52], "correction_for_the_hole's_images_already_included_eV": 2.06}}], "agreement_of_the_functionals": {"shifts_whose_sign_they_agree_on": 1, "shifts_whose_sign_they_disagree_on": 0, "other_shifts_within_0.1_eV_of_zero_in_one_or_more": 1, "their_mean_span": "0.20 eV, or 10% of the shifts' mean size"}, "clean_face's_top_atoms'_binding_energies_in_r²SCAN_eV": ["Si bonded to 3 O and C, 1.6 Å deep: 107.43", "Si bonded to 2 O and 2 C, 1.8 Å deep: 106.66", "Si bonded to 4 O, 2.1 Å deep: 108.08"], "structure": {"about": "In Å, with z along the outward normal. The atoms with lines are numbered, and the rest of the species and the slab's nearest atoms follow.", "cell_ang": [[12.048, 0.0, 0.0], [-0.184, 12.041, 0.0], [0.0, 0.0, 22.0]], "atoms": ["F1 0.00 0.00 0.00", "Si2 -1.28 0.32 -0.92", "O -2.68 0.19 -0.08", "O -1.22 -1.13 -1.72", "O -1.03 2.04 -0.60", "O -1.34 1.18 -2.47", "Si -0.03 1.42 -3.45", "Si -3.36 0.93 1.22", "Si -1.89 3.14 0.27", "Si -1.72 -2.35 -2.59", "O 1.31 1.42 -2.55", "O -2.51 2.31 1.51"]}, "run_times": ["the ground state of a slab in VASP, in PBEsol and then r²SCAN and then HSE06, with its answer to a field (114 atoms): 1,160 s on 16 vCPUs (Intel Xeon).", "a core hole of a slab in VASP, in PBEsol and then r²SCAN and then HSE06, 2 runs (114 atoms): 719 to 997 s each on 16 vCPUs (Intel Xeon)."]}